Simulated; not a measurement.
{"formula": "Hf2AuAl2", "space_group": "C2/m", "property": "plasma frequency and Fermi velocity", "method": {"name": "r²SCAN", "program": "The DFT code and BoltzTraP2 26.3.1", "known_error": "In our tests on 28 metals, its plasma frequencies missed the measured ones by 13% in the median and were mostly too high, most of all in the magnets Fe and FeSn, at 1.7 and 2.6 times the measured."}, "notes": ["BoltzTraP2 interpolated the bands from 326 irreducible k-points. The sums over the Fermi surface are at 300 K, without spin–orbit coupling. The plasma frequency is Drude's, unscreened. All electrons are taken to have one mean free path λ, which isn't calculated. Correlations that make electrons heavier are left out."], "structure": {"cell": {"a": 10.151, "b": 4.198, "c": 9.739, "beta": 116.4}, "sites": [["Hf", "4i", 0.0068, 0, 0.1834], ["Hf", "4i", 0.1775, 0, 0.5946], ["Au", "4i", 0.2829, 0, 0.1629], ["Al", "4i", 0.359, 0, 0.9384], ["Al", "4i", 0.4659, 0, 0.6132]], "relaxed_in": "r²SCAN", "starting_structure": "a calculated one from the Alexandria database"}, "values": {"plasma_frequency_eV": 3.27, "rms_fermi_velocity_1e5_m_per_s": 4.68, "resistivity_times_mean_free_path_1e-16_ohm_m2": 22.4, "lowest_plasma_frequency_eV": 2.85, "highest_plasma_frequency_eV": 3.76, "resistivity_times_mean_free_path_along_best_axis_1e-16_ohm_m2": 17.4, "resistivity_times_mean_free_path_along_worst_axis_1e-16_ohm_m2": 29.6}, "ground_state": {"method": "r²SCAN", "program": "dft", "energy_above_hull_meV_per_atom": 53, "magnetic_order": "none"}, "notes_on_the_results": {"notes": ["The plasma frequency is 3.76 eV at 10° from [10−1], 3.12 at 8° from [101] and 2.85 along b, with a root mean square of 3.27. On their own k-mesh, these sums have 0.35 states per eV and atom at the Fermi level.", "The resistivity times λ is 17.4 × 10⁻¹⁶ Ω m² at 19° from c, 23.5 at 19° from the normal to the bc plane and 29.6 along b, with a harmonic mean of 22.4.", "The remaining notes are on the crystal's structure and ground state.", "Another structure of this formula, one from Alexandria in space group P4/mbm, lies 39 meV per atom below the crystal."]}, "run_times": {"this_property": ["r²SCAN single point with band energies, 3 runs (10 atoms, 288 k-points): from 6 s (bands at 134 k-points) to 31 s (bands at 326 k-points) on 16 vCPUs, summing to 50 s.", "BoltzTraP2, band interpolation and Boltzmann transport, 2 runs (10 atoms, 6 bands): 4 s (134 irreducible k-points) and 4 s (326 irreducible k-points) on 4 vCPUs (AMD EPYC).", "Together these used 14 vCPU-minutes."]}}